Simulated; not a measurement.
{"series": "AlN with n Li on cation sites and n Ta on cation sites, in a cell of 48 formula units, stress-free", "what_changes": "the number n", "about": "These values are gathered from the members' own records, and the series may have further members that aren't given here. A pair of members is compared in the methods that have both. The methods disagree on it if two put it in opposite orders, each by more than any stated margin, and it's otherwise too close to tell if one is within that margin. Signs are counted likewise. A percentage is null where the mean size is within the margin. Agreement between methods doesn't show that they're right.", "quantities": [{"quantity": "the rock salt phase's energy over the wurtzite phase's, in meV per formula unit", "methods_and_checks": ["DFT, from structures that the learned potential PET-MAD proposed. Each semilocal functional has its own relaxations, and any other method is a single point on those of r²SCAN+rVV10. Rock salt's cations are always quasi-random. The nearest checks against measurements follow, for r²SCAN+rVV10. The dopant's share past which rock salt is lower than wurtzite, against where it first appears in films: 33% off on 4 values (mark 25%). This missed our marks. It's 49% against 35 to 40% in AlScN, 37% against 58% in ZnMgO, and 19% against 30% in AlCrN."], "members": [{"member": "n = 0 (Al48N48)", "r²SCAN+rVV10": 300.9, "r²SCAN": 342.2, "PBEsol": 208.7, "LDA": 194.0, "HSE06": 290.4, "RPA@r²SCAN": 313.4}, {"member": "n = 2 (Al44Li2Ta2N48)", "r²SCAN+rVV10": 239.8, "r²SCAN": 281.6, "PBEsol": 151.8, "LDA": 136.0, "HSE06": 231.6}, {"member": "n = 4 (Al40Li4Ta4N48)", "r²SCAN+rVV10": 98.9, "r²SCAN": 141.3, "PBEsol": 21.3, "LDA": 2.3, "HSE06": 93.6}, {"member": "n = 6 (Al36Li6Ta6N48)", "r²SCAN+rVV10": 4.6, "r²SCAN": 46.3, "PBEsol": -62.3, "LDA": -81.6, "HSE06": 2.1}, {"member": "n = 8 (Al32Li8Ta8N48)", "r²SCAN+rVV10": -18.0, "r²SCAN": 23.6, "PBEsol": -80.3, "LDA": -98.4, "HSE06": -15.8}], "agreement": {"margin": 2.0, "all methods": {"on_each_member's_sign": {"agree": 3, "disagree": 2}, "on_each_pair's_order": {"agree": 10, "disagree": 0}}, "r²SCAN against r²SCAN+rVV10": {"on_each_member's_sign": {"agree": 4, "disagree": 1}, "on_each_pair's_order": {"agree": 10, "disagree": 0}, "mean_difference": 41.8, "mean_absolute_difference_as_percent_of_the_mean_size": 31.5, "mean_absolute_difference_in_changes_between_members_as_percent_of_their_mean_size": 0.3}, "PBEsol against r²SCAN+rVV10": {"on_each_member's_sign": {"agree": 4, "disagree": 1}, "on_each_pair's_order": {"agree": 10, "disagree": 0}, "mean_difference": -77.4, "mean_absolute_difference_as_percent_of_the_mean_size": 58.4, "mean_absolute_difference_in_changes_between_members_as_percent_of_their_mean_size": 9.3}, "LDA against r²SCAN+rVV10": {"on_each_member's_sign": {"agree": 4, "disagree": 1}, "on_each_pair's_order": {"agree": 10, "disagree": 0}, "mean_difference": -94.8, "mean_absolute_difference_as_percent_of_the_mean_size": 71.6, "mean_absolute_difference_in_changes_between_members_as_percent_of_their_mean_size": 8.1}, "HSE06 against r²SCAN+rVV10": {"on_each_member's_sign": {"agree": 5, "disagree": 0}, "on_each_pair's_order": {"agree": 10, "disagree": 0}, "mean_difference": -4.86, "mean_absolute_difference_as_percent_of_the_mean_size": 4.3, "mean_absolute_difference_in_changes_between_members_as_percent_of_their_mean_size": 3.6}}}, {"quantity": "the wurtzite phase's gap, in eV", "methods_and_checks": ["DFT, from structures that the learned potential PET-MAD proposed. Each semilocal functional has its own relaxations, and any other method is a single point on those of r²SCAN+rVV10. The gap counts a defect's level. The nearest checks against measurements follow. The HSE06 gap, against AlScN, AlBN, AlYN and ZnMgO films: 12% off on 13 values (mark 10%); the changes are 39% off; 7 of 8 go the right way. This missed our marks."], "members": [{"member": "n = 0 (Al48N48)", "r²SCAN+rVV10": 4.89, "r²SCAN": 4.9, "PBEsol": 4.11, "LDA": 4.42, "HSE06": 5.63, "G₀W₀@r²SCAN": 6.42}, {"member": "n = 2 (Al44Li2Ta2N48)", "r²SCAN+rVV10": 2.83, "r²SCAN": 2.84, "PBEsol": 2.46, "LDA": 2.42, "HSE06": 3.73}, {"member": "n = 4 (Al40Li4Ta4N48)", "r²SCAN+rVV10": 1.11, "r²SCAN": 1.13, "PBEsol": 0.88, "LDA": 0.84, "HSE06": 1.87}, {"member": "n = 6 (Al36Li6Ta6N48)", "r²SCAN+rVV10": 0.31, "r²SCAN": 0.33, "PBEsol": 0.22, "LDA": 0.2, "HSE06": 0.94}, {"member": "n = 8 (Al32Li8Ta8N48)", "r²SCAN+rVV10": 0.99, "r²SCAN": 0.98, "PBEsol": 0.81, "LDA": 0.89, "HSE06": 1.73}], "agreement": {"margin": 0.03, "all methods": {"on_each_member's_sign": {"agree": 5, "disagree": 0}, "on_each_pair's_order": {"agree": 9, "disagree": 1}}, "r²SCAN against r²SCAN+rVV10": {"on_each_member's_sign": {"agree": 5, "disagree": 0}, "on_each_pair's_order": {"agree": 10, "disagree": 0}, "mean_difference": 0.01, "mean_absolute_difference_as_percent_of_the_mean_size": 0.7, "mean_absolute_difference_in_changes_between_members_as_percent_of_their_mean_size": 0.6}, "PBEsol against r²SCAN+rVV10": {"on_each_member's_sign": {"agree": 5, "disagree": 0}, "on_each_pair's_order": {"agree": 10, "disagree": 0}, "mean_difference": -0.33, "mean_absolute_difference_as_percent_of_the_mean_size": 16.3, "mean_absolute_difference_in_changes_between_members_as_percent_of_their_mean_size": 14.3}, "LDA against r²SCAN+rVV10": {"on_each_member's_sign": {"agree": 5, "disagree": 0}, "on_each_pair's_order": {"agree": 9, "disagree": 1}, "mean_difference": -0.272, "mean_absolute_difference_as_percent_of_the_mean_size": 13.4, "mean_absolute_difference_in_changes_between_members_as_percent_of_their_mean_size": 9.5}, "HSE06 against r²SCAN+rVV10": {"on_each_member's_sign": {"agree": 5, "disagree": 0}, "on_each_pair's_order": {"agree": 10, "disagree": 0}, "mean_difference": 0.754, "mean_absolute_difference_as_percent_of_the_mean_size": 37.2, "mean_absolute_difference_in_changes_between_members_as_percent_of_their_mean_size": 5.1}}}, {"quantity": "the barrier to uniform reversal by the layered hexagonal structure, in meV per formula unit", "methods_and_checks": ["DFT, from structures that the learned potential PET-MAD proposed. Each semilocal functional has its own relaxations, and any other method is a single point on those of r²SCAN+rVV10. A barrier is its top over the starting state, so it leaves out the larger climb from any lower structure on the way. Barriers have no measured values. The nearest checks against measurements follow, for r²SCAN+rVV10. The steepest slope of a uniform reversal's energy against its polarisation, in stress-free cells, against alloy films' coercive fields: 4.0 times as large on 9 values (mark 50%). This missed our marks. In clamped AlScN it's 6 times. Films switch by nuclei and moving walls. That slope's relative changes, against those of coercive fields: the changes are 39% off; 12 of 14 go the right way. This met our marks."], "members": [{"member": "n = 0 (Al48N48)", "r²SCAN+rVV10": 226.2, "r²SCAN": 234.8, "PBEsol": 194.5, "LDA": 194.1, "HSE06": 223.6, "RPA@r²SCAN": 243.0}, {"member": "n = 2 (Al44Li2Ta2N48)", "r²SCAN+rVV10": 159.1, "r²SCAN": 168.0, "PBEsol": 130.0, "LDA": 126.9, "HSE06": 156.4}, {"member": "n = 4 (Al40Li4Ta4N48)", "r²SCAN+rVV10": 79.8, "r²SCAN": 89.2, "PBEsol": 55.3, "LDA": 49.8, "HSE06": 77.4}, {"member": "n = 6 (Al36Li6Ta6N48)", "r²SCAN+rVV10": 75.0, "r²SCAN": 84.8, "PBEsol": 48.3, "LDA": 42.5, "HSE06": 74.0}, {"member": "n = 8 (Al32Li8Ta8N48)", "note": "No value, as the reversed state had 1 of its 24 columns turn back."}], "agreement": {"margin": 2.0, "all methods": {"on_each_member's_sign": {"agree": 4, "disagree": 0}, "on_each_pair's_order": {"agree": 6, "disagree": 0}}, "r²SCAN against r²SCAN+rVV10": {"on_each_member's_sign": {"agree": 4, "disagree": 0}, "on_each_pair's_order": {"agree": 6, "disagree": 0}, "mean_difference": 9.18, "mean_absolute_difference_as_percent_of_the_mean_size": 6.8, "mean_absolute_difference_in_changes_between_members_as_percent_of_their_mean_size": 0.8}, "PBEsol against r²SCAN+rVV10": {"on_each_member's_sign": {"agree": 4, "disagree": 0}, "on_each_pair's_order": {"agree": 6, "disagree": 0}, "mean_difference": -28.0, "mean_absolute_difference_as_percent_of_the_mean_size": 20.7, "mean_absolute_difference_in_changes_between_members_as_percent_of_their_mean_size": 4.5}, "LDA against r²SCAN+rVV10": {"on_each_member's_sign": {"agree": 4, "disagree": 0}, "on_each_pair's_order": {"agree": 6, "disagree": 0}, "mean_difference": -31.7, "mean_absolute_difference_as_percent_of_the_mean_size": 23.5, "mean_absolute_difference_in_changes_between_members_as_percent_of_their_mean_size": 1.4}, "HSE06 against r²SCAN+rVV10": {"on_each_member's_sign": {"agree": 4, "disagree": 0}, "on_each_pair's_order": {"agree": 6, "disagree": 0}, "mean_difference": -2.17, "mean_absolute_difference_as_percent_of_the_mean_size": 1.6, "mean_absolute_difference_in_changes_between_members_as_percent_of_their_mean_size": 1.0}}}, {"quantity": "the barrier on the lowest free path found, in meV per formula unit", "methods_and_checks": ["DFT, from structures that the learned potential PET-MAD proposed. Each semilocal functional has its own relaxations, and any other method is a single point on those of r²SCAN+rVV10. A barrier is its top over the starting state, so it leaves out the larger climb from any lower structure on the way. On a free path the rows of atoms needn't reverse in step, so its barrier depends on the cell's size. The main method is r²SCAN+rVV10. The other methods have only the saddle that is highest in the main one. Barriers have no measured values. The nearest checks against measurements follow, for r²SCAN+rVV10. The steepest slope of a uniform reversal's energy against its polarisation, in stress-free cells, against alloy films' coercive fields: 4.0 times as large on 9 values (mark 50%). This missed our marks. In clamped AlScN it's 6 times. Films switch by nuclei and moving walls. That slope's relative changes, against those of coercive fields: the changes are 39% off; 12 of 14 go the right way. This met our marks."], "members": [{"member": "n = 0 (Al48N48)", "r²SCAN+rVV10": 95.0, "r²SCAN": 91.4, "PBEsol": 92.5, "LDA": 96.0, "HSE06": 92.0}, {"member": "n = 2 (Al44Li2Ta2N48)", "r²SCAN+rVV10": 77.4, "r²SCAN": 73.8, "PBEsol": 75.2, "LDA": 78.2, "HSE06": 73.9}, {"member": "n = 4 (Al40Li4Ta4N48)", "r²SCAN+rVV10": 57.8, "r²SCAN": 54.7, "PBEsol": 57.5, "HSE06": 54.6}, {"member": "n = 6 (Al36Li6Ta6N48)", "r²SCAN+rVV10": 12.0, "r²SCAN": 12.1, "PBEsol": 11.5, "LDA": 10.5, "HSE06": 11.2}, {"member": "n = 8 (Al32Li8Ta8N48)", "note": "No value, for a reason that its own record gives."}]}, {"quantity": "the polarisation that reverses by the layered hexagonal structure, in μC/cm²", "methods_and_checks": ["DFT, from structures that the learned potential PET-MAD proposed. Each semilocal functional has its own relaxations, and any other method is a single point on those of r²SCAN+rVV10. The nearest checks against measurements follow, for r²SCAN+rVV10. The polarisation, against the remanent one of AlScN, AlBN, AlYN, AlGdN, GaScN and ZnMgO films: 7% off on 15 values (mark 10%); the changes are 37% off; 6 of 6 go the right way. This met our marks."], "members": [{"member": "n = 0 (Al48N48)", "r²SCAN+rVV10": 135.0, "r²SCAN": 134.7, "PBEsol": 133.8, "LDA": 136.0}, {"member": "n = 2 (Al44Li2Ta2N48)", "r²SCAN+rVV10": 130.8, "r²SCAN": 130.7, "PBEsol": 129.5, "LDA": 131.3}, {"member": "n = 4 (Al40Li4Ta4N48)", "r²SCAN+rVV10": 119.3, "r²SCAN": 119.5, "PBEsol": 117.5, "LDA": 118.8}, {"member": "n = 6 (Al36Li6Ta6N48)", "r²SCAN+rVV10": 110.3, "r²SCAN": 110.6, "PBEsol": 107.8, "LDA": 108.7}, {"member": "n = 8 (Al32Li8Ta8N48)", "note": "No value, as the reversed state had 1 of its 24 columns turn back."}], "agreement": {"margin": 0.3, "all methods": {"on_each_member's_sign": {"agree": 4, "disagree": 0}, "on_each_pair's_order": {"agree": 6, "disagree": 0}}, "r²SCAN against r²SCAN+rVV10": {"on_each_member's_sign": {"agree": 4, "disagree": 0}, "on_each_pair's_order": {"agree": 6, "disagree": 0}, "mean_difference": 0.025, "mean_absolute_difference_as_percent_of_the_mean_size": 0.2, "mean_absolute_difference_in_changes_between_members_as_percent_of_their_mean_size": 2.5}, "PBEsol against r²SCAN+rVV10": {"on_each_member's_sign": {"agree": 4, "disagree": 0}, "on_each_pair's_order": {"agree": 6, "disagree": 0}, "mean_difference": -1.7, "mean_absolute_difference_as_percent_of_the_mean_size": 1.4, "mean_absolute_difference_in_changes_between_members_as_percent_of_their_mean_size": 5.1}, "LDA against r²SCAN+rVV10": {"on_each_member's_sign": {"agree": 4, "disagree": 0}, "on_each_pair's_order": {"agree": 6, "disagree": 0}, "mean_difference": -0.15, "mean_absolute_difference_as_percent_of_the_mean_size": 0.7, "mean_absolute_difference_in_changes_between_members_as_percent_of_their_mean_size": 10.3}}}]}